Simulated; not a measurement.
{"formula": "Ba3IrO6", "space_group": "P4/mnc", "property": "orbital make-up of the electronic states", "method": {"name": "r²SCAN, with Löwdin's projections of the states", "program": "our DFT code", "known_error": "In our tests on 61 crystals, our DFT code and VASP agreed within 0.05 eV on a centre and 1 point on a share nine times in ten, but another choice of orbitals often changes a share by 10 to 60% of itself, and typically moves a centre by 0.1 eV, or by 0.3 for an early metal's d and 0.7 for a metal's p."}, "notes": ["Our DFT code projects the states on free atoms' orbitals, made orthogonal by Löwdin's method, and our own script averages over energy, so counts and shares are approximate.", "A shell's centre is the mean energy of the middle 80% of its filled states, over all its element's atoms, and its marks are the means around their 10% and 90% points. Its count includes its share of the bonds, so a formally empty shell has one too.", "What a shell has below the lowest energy that is counted, as in the 2s bands of N, O and F, is left out, so its count can be short.", "Energies are from the valence-band top, and states are counted down to −12 eV, or −17 for Ba 5p. A shell may have gaps between its marks, so its centre is a mean and needn't be a level. Weight in a distant band can pull a mark far out, and the centre too.", "The shares of the highest filled and the lowest empty state are means over any states that are degenerate with them. Those within 0.3 eV can differ, since a flatter band nearby can outweigh that state.", "The rest of the states lies in shells that aren't named, such as most elements' outer s, or in no orbital, as between the atoms. Most metals' empty p shells aren't projected on, so their neighbours' counts and shares take in part of that weight.", "The empty d shell of Ba is projected on for the shares, and not for the counts.", "The d shell of Ba is wide enough to take in part of the neighbours' states, so its weight in the filled states can be too high.", "These states are calculated without spin–orbit coupling, which would split Ba 5p and Ir 5d.", "The remaining notes are on the crystal's structure and ground state.", "The magnetic orders were compared without spin–orbit coupling, which is strong on Ir, and can change which is lowest.", "r²SCAN can choose the wrong magnetic order, or give one to a crystal that really has none."], "caution": "The crystal's structure or ground state is in some doubt; see the notes after the results.", "values": {"filled_shells": {"Ba 5p": {"electrons_per_atom": 5.9, "centre_eV": -11.6, "lower_mark_eV": -12.2, "upper_mark_eV": -10.1}, "Ir 5d": {"electrons_per_atom": 6.0, "centre_eV": -4.92, "lower_mark_eV": -6.0, "upper_mark_eV": -0.3}, "O 2p": {"electrons_per_atom": 5.1, "centre_eV": -2.46, "lower_mark_eV": -5.5, "upper_mark_eV": -0.8}}, "shares_within_0.3_eV_of_the_valence_band_top_percent": {"O 2p": 56, "Ir 5d": 35, "Ba 5d": 5, "the rest": 3}, "shares_within_0.3_eV_of_the_conduction_band_bottom_percent": {"Ir 5d": 51, "O 2p": 36, "Ba 5d": 10, "the rest": 3}, "shares_of_the_highest_filled_state_percent": {"O 2p": 61, "Ir 5d": 32, "Ba 5d": 3, "the rest": 4}, "shares_of_the_lowest_empty_state_percent": {"Ir 5d": 50, "O 2p": 30, "Ba 5d": 16, "the rest": 4}}, "structure": {"cell": {"a": 6.134, "c": 8.931}, "sites": [["Ba", "2a", 0, 0, 0], ["Ba", "4d", 0, 0.5, 0.25], ["Ir", "2b", 0, 0, 0.5], ["O", "4e", 0, 0, 0.2821], ["O", "8h", 0.2229, 0.3521, 0]], "relaxed_in": "r²SCAN", "starting_structure": "a calculated one from the Alexandria database"}, "ground_state": {"method": "r²SCAN", "program": "our DFT code", "energy_above_hull_meV_per_atom": 17, "magnetic_order": "antiferromagnetic"}, "notes_on_the_results": {"notes": ["The highest energy at which Ba 5p holds most of the states is −10.75 eV, and the next band begins 4.45 eV above that.", "The remaining notes are on the crystal's structure and ground state.", "The crystal lies 17 meV per atom above another structure of this formula, one from OQMD in space group C2/m.", "Without a U, the gap in r²SCAN of a compound with moments on an open d shell can be several times too narrow."]}, "run_times": {"this_property": ["Our DFT code, r²SCAN single point with density of states, 2 runs (40 atoms, 4×4×4 k-mesh, 7×7×7 k-mesh for the density of states, spin-polarised): 3.0 to 3.5 min each on 16 vCPUs (AMD EPYC).", "Of these, the runs added for the analysis of the shells (methods run: r²SCAN) used 47 vCPU-minutes.", "Of these, the runs added for the analysis of the band edges (methods run: r²SCAN) used 56 vCPU-minutes.", "A calculation may also rest on runs that weren't added for it."]}}